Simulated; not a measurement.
{"formula": "Cs2KScBr6", "space_group": "Fm-3m", "property": "electric field gradients and quadrupole couplings", "method": {"name": "r²SCAN+rVV10", "program": "dft", "known_error": "In our tests on 74 crystals, 83 quadrupole couplings of various elements lay typically 10% from the measured ones, and within 25% four times in five, though small ones can be far off."}, "notes": ["The gradients are for atoms at rest. Vzz is the tensor's principal value of largest size. A coupling is the size of eQVzz/h, for the isotope's tabulated quadrupole moment Q (Stone, IAEA, INDC(NDS)-0833, 2021).", "The remaining notes are on the crystal's structure and ground state.", "The gap of a halide in r²SCAN+rVV10 is typically 25 to 35% too narrow, by our tests."], "structure": {"cell": {"a": 11.372}, "sites": [["Cs", "8c", 0.25, 0.25, 0.25], ["K", "4a", 0, 0, 0], ["Sc", "4b", 0.5, 0.5, 0.5], ["Br", "24e", 0.2686, 0, 0]], "relaxed_in": "r²SCAN+rVV10", "starting_structure": "a calculated one from the Materials Project"}, "values": {"sites": {"Cs": {"Vzz_1e21_V_per_m2": 0.0}, "K": {"Vzz_1e21_V_per_m2": 0.0}, "Sc": {"Vzz_1e21_V_per_m2": 0.0}, "Br": {"Vzz_1e21_V_per_m2": 10.1, "asymmetry": 0.0, "Vzz_axis": "along ⟨100⟩ (towards a neighbouring Sc)", "isotope": "79Br", "quadrupole_coupling_size_MHz": 75.5, "highest_NQR_line_MHz": 37.8}}}, "ground_state": {"method": "r²SCAN+rVV10", "program": "dft", "energy_above_hull_meV_per_atom": 14, "magnetic_order": "none"}, "notes_on_the_results": {"notes": ["Among the atoms of Br, Vzz lies along 3 different directions.", "By Löwdin's projections, Br's p orbital along the axis of Vzz holds 1.78 electrons, and the two across it 1.87 each on average. These counts move charge from anions to cations, so they compare only between sites with like neighbours, and to about 0.03 electron. In our tests an imbalance of under 0.2 electron followed the gradient poorly."]}, "run_times": {"this_property": ["r²SCAN+rVV10 single point with electric field gradients (10 atoms, 5×5×5 k-mesh): 24 s on 4 vCPUs (Intel Xeon).", "r²SCAN+rVV10 single point (10 atoms, 5×5×5 k-mesh): 27 s on 4 vCPUs (Intel Xeon).", "Together these used 3.4 vCPU-minutes."]}}